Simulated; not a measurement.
{"formula": "Ni2Mn3O8", "space_group": "Pmn2_1", "property": "effective masses", "method": {"name": "r²SCAN+U without spin–orbit coupling or phonons, as the bare bands' conductivity masses, averaged over each edge's carriers at 300 K", "program": "The DFT code and BoltzTraP2 26.3.1"}, "notes": ["A carrier's mass is the harmonic mean over directions.", "The distance to the next band is the least at one k-point, among the states within 0.1 eV of the edge.", "A density-of-states mass is that of one band with both spins which would hold as many carriers.", "The moments are held in their order, which a real crystal may have lost at 300 K. Another order, even of nearly the same energy, can halve or double a heavy mass.", "These masses can depend strongly on the U, and with the same U two codes differed by a quarter in one of our tests. Real carriers in such a crystal may hop as small polarons, which are left out.", "Coordinates of k are in the reciprocal axes of the conventional cell.", "The remaining notes are on the crystal's structure and ground state.", "In our tests on oxides, the gap in r²SCAN with a U missed measured ones by 0.5 eV on average, and was about as often too wide as too narrow.", "r²SCAN+U can choose the wrong magnetic order, or give one to a crystal that really has none."], "caution": "Some of these results are doubtful; see the notes after them.", "values": {"electron_mass_mₑ": 1.6, "electron_masses_by_direction_mₑ": {"along a": 1.2, "along c": 1.3, "along b": 3.1}, "electron_density_of_states_mass_mₑ": 1.7, "effective_density_of_conduction_states_at_300_K_per_cm3": 5.7e+19, "conduction_bottom_at": "zone-boundary point k = (0.5, 0.5, 0)", "distance_to_the_next_conduction_band_of_its_spin_eV": 0.0, "distance_to_the_conduction_bottom_of_the_other_spin_eV": 0.55, "hole_mass_mₑ": 8.9, "hole_masses_by_direction_mₑ": {"along b": 7.2, "along c": 10, "along a": 10}, "hole_density_of_states_mass_mₑ": 11, "effective_density_of_valence_states_at_300_K_per_cm3": 9.1e+20, "valence_top_at": "near k = (0, 0.22, 0)", "distance_to_the_next_valence_band_of_its_spin_eV": 0.0, "distance_to_the_valence_top_of_the_other_spin_eV": 0.01}, "structure": {"cell": {"a": 5.698, "b": 4.888, "c": 9.315}, "sites": [["Ni", "2a", 0, 0.1868, 0], ["Ni", "2a", 0, 0.2104, 0.4096], ["Mn", "2a", 0, 0.7948, 0.7204], ["Mn", "4b", 0.2397, 0.6973, 0.2159], ["O", "2a", 0, 0.1227, 0.6129], ["O", "2a", 0, 0.4626, 0.8256], ["O", "2a", 0, 0.563, 0.3257], ["O", "2a", 0, 0.8381, 0.1065], ["O", "4b", 0.2263, -0.012, 0.8377], ["O", "4b", 0.235, 0.6244, 0.6099]], "relaxed_in": "r²SCAN+U (U = 2.4 eV on Ni and 1.7 eV on Mn)", "starting_structure": "a guess, made by putting other elements into another crystal's structure, and relaxing or resizing it with learned potentials"}, "ground_state": {"method": "r²SCAN+U", "program": "dft", "energy_above_hull_meV_per_atom": 35, "magnetic_order": "ferrimagnetic"}, "notes_on_the_results": {"notes": ["Two bands of one spin meet at the conduction bottom, to within 5 meV.", "The remaining notes are on the crystal's structure and ground state.", "Another structure of this formula, one from OQMD in space group C2/m, lies 6 meV per atom below the crystal."], "on_the_method": {"known_error": "We have no test on magnets or on bands as narrow as its holes', whose masses depend strongly on the functional and the U, and whose real carriers often hop as small polarons."}}, "run_times": {"this_property": ["r²SCAN+U single point with band energies, 9 runs (26 atoms, 144 k-points, spin-polarised): from 26 s (bands at 2 k-points) to 2.3 min (bands at 274 k-points) on 16 vCPUs (AMD EPYC), summing to 12 min.", "BoltzTraP2, band interpolation and Boltzmann transport (26 atoms, 15 bands, 587 irreducible k-points): 26 s on 4 vCPUs (Intel Xeon).", "Together these used 3.2 vCPU-hours."]}}